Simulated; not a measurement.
{"formula": "Ag2SiS3", "space_group": "P2_1/c", "property": "lattice thermal conductivity", "of": {"temperature_K": 300}, "method": {"name": "the phonons' Boltzmann equation with three-phonon, four-phonon and isotope scattering, and wave-like tunnelling between branches, on forces from r²SCAN", "program": "The DFT code, phono3py 4.13 and FourPhonon 1.3, with our own scripts for the force constants", "known_error": "In our tests near 300 K, some in PBEsol, crystals that were too anharmonic for this method or had imaginary modes came out at 0.3 to 4 times the measured value."}, "notes": ["The crystal is taken as perfectly ordered, and any mixing of its elements on one kind of site, as in a solid solution, would usually lower the conductivity, and greatly if their masses differ widely.", "An element's sites are numbered in the order in which the structure lists them.", "Wavevectors q are in the reciprocal axes of the conventional cell.", "The remaining notes are on the crystal's structure and ground state.", "r²SCAN puts Cu's and Ag's filled d levels too high, so such a compound's gap is typically 0.6 to 1.1 eV too narrow, and can close."], "caution": "Some of these results are doubtful; see the notes after them.", "structure": {"cell": {"a": 6.64, "b": 6.655, "c": 13.234, "beta": 118.14}, "sites": [["Ag", "4e", 0.0109, 0.1094, 0.3932], ["Ag", "4e", 0.2572, 0.5299, 0.7519], ["Si", "4e", 0.3441, 0.6547, 0.4992], ["S", "4e", 0.0582, 0.7493, 0.3481], ["S", "4e", 0.3483, 0.1704, 0.0204], ["S", "4e", 0.3896, 0.7024, 0.1494]], "relaxed_in": "r²SCAN", "starting_structure": "a calculated one from the Materials Project"}, "values": {"conductivity_W_per_m_K": null}, "ground_state": {"method": "r²SCAN", "program": "dft", "energy_above_hull_meV_per_atom": 3, "magnetic_order": "none"}, "notes_on_the_results": {"notes": ["The conductivity isn't settled, since at 300 K the calculated widths of its phonons are on average 16.6% of their frequencies, counting none as over 100%, and we trust this perturbation theory only up to 8%. Without four-phonon scattering, whose calculated rates are unsure once they are so high, the mean width would be 7.9%. The fitted force constants give no imaginary phonon.", "The solution itself came to 0.29 W/(m K), as a mean over directions. That and the figures below may be far off, and count as no values. In our tests, crystals that were too anharmonic mostly came out at 0.4 to 0.9 times their measured conductivities, but CuI at 4 times. The force constants were fitted to the forces in 70 randomly displaced supercells, with Born charges found by perturbation theory with r²SCAN.", "By direction, the solution came to 0.31 W/(m K) along a, 0.32 along b and 0.26 along c, and its principal values are 0.25, 0.31 and 0.32. The lowest lies 6° from the normal to a and b.", "The heat capacity is 1.71 MJ/(m³ K). In displacements as large as classical thermal motion's, the cubic forces are 20% of the harmonic ones. The strongest bonds set that figure, which says little of a loosely held atom. Over all the modes, most of which carry little heat, the phonons' widths are on average 16.6% of their frequencies, and would be 7.9% without four-phonon scattering. Four-phonon collisions make 34% of the scattering of those that carry the heat.", "Half of the heat is carried by phonons below 43 cm⁻¹, and nine tenths below 560, in a spectrum that reaches 591 and whose widest gap runs from 286 to 376. Half is carried by free paths of over 0.90 nm, in modes that hold 1.6% of the heat capacity. Half is carried by phonons that are faster than 1.0 km/s, and half by those that live longer than 0.92 ps. These medians follow whichever modes still carry the heat, so more scattering can raise them.", "By frequency, in steps of 100 cm⁻¹ from zero, the shares of the heat are 64, 13, 5, 0, 4 and 14%. By branch, counted from the lowest at each wavevector, the first 6 carry 17, 21, 6, 1, 1 and 1%, and the other 66 together 53%.", "These are the 8 modes with the largest shares of the heat on this mesh of 245 wavevectors, each with its number of equivalent wavevectors, its frequency, speed and lifetime, and their joint share: branch 2 at q = (1/7, 0, −1/5), ×2, 13 cm⁻¹, 1.7 km/s, 10 ps, 4.4%; branch 2 at q = (0, 0, 1/5), ×2, 11 cm⁻¹, 1.8 km/s, 8.0 ps, 3.0%; branch 1 at q = (0, 1/7, 1/5), ×4, 14 cm⁻¹, 1.3 km/s, 6.8 ps, 3.0%; branch 2 at q = (0, 1/7, 0), ×2, 13 cm⁻¹, 1.7 km/s, 6.2 ps, 2.9%; branch 1 at q = (0, 0, 1/5), ×2, 10 cm⁻¹, 1.7 km/s, 8.4 ps, 2.9%; branch 2 at q = (1/7, 1/7, −1/5), ×4, 18 cm⁻¹, 1.6 km/s, 3.3 ps, 2.0%; branch 1 at q = (1/7, 1/7, 0), ×4, 17 cm⁻¹, 1.3 km/s, 4.5 ps, 1.9%; branch 1 at q = (1/7, 0, 0), ×2, 12 cm⁻¹, 1.3 km/s, 6.6 ps, 1.6%. The modes nearest Γ also stand for the longer waves that the mesh misses, so their shares, and those of the lowest frequencies, depend on the mesh. The four-phonon rates are sampled at random, so the lifetime and share of a mode that is scattered mostly that way can be far off.", "It would be 31% higher without four-phonon scattering, 1% higher with one isotope of each element, and the same by relaxation times. Tunnelling between modes gives 72% of it, or 0.21 W/(m K), which is left out of the shares of the heat above. Our own correction for the longest sound waves, which phono3py's mesh samples poorly, gives 4% of the conductivity. In grains of 100 nm, whose walls scatter every phonon, it is 0.29 W/(m K), or 100% as much. Of the heat in those grains, tunnelling aside, half is carried below 46 cm⁻¹ and nine tenths below 561, and the lowest three branches carry 43%. With the bulk crystal's tunnelling, the conductivity within such a grain is 0.31 W/(m K) along a, 0.31 along b and 0.25 along c. Tunnelling isn't calculated again for the mean values without four-phonon scattering, with one isotope of each element and in grains, but is held at 0.21 W/(m K).", "By the fitted force constants, the lowest optical mode at Γ is 26 cm⁻¹, moving the atoms mostly along c, with 93% of its kinetic energy on Ag (88% on Ag1); and the lowest mode of the waves that double the cell, at q = (0, 0, 1/2), is 21 cm⁻¹, with 82% of its kinetic energy on Ag (42% on Ag2 and 40% on Ag1) and 14% on S. Under 40 cm⁻¹ the fit can be off by tens of cm⁻¹, and can hide a weak instability.", "At 300 K its phonons are strongly damped. Heat then also shifts their frequencies, which is left out, and can change the value by a third or more.", "A separate calculation of its harmonic spectrum, by frozen waves, found no imaginary mode at its own wavevectors.", "The remaining notes are on the crystal's structure and ground state.", "Learned potentials relaxed some other structures of this formula and put them higher, and DFT didn't calculate them, so one may still be lower."]}, "run_times": {"this_property": ["Drawing of randomly displaced supercells: 2 s on 4 vCPUs (AMD EPYC).", "r²SCAN single point, 74 runs: from 14 s (72 atoms, 6 k-points) to 61 s (120 atoms, 8 k-points) on 16 vCPUs (AMD EPYC), summing to 37 min.", "r²SCAN DFPT permittivity and Born charges with their ground state (24 atoms, 36 k-points, further k-points of its own for the field's response): 87 s on 16 vCPUs (AMD EPYC).", "phono3py and FourPhonon, phonon Boltzmann transport with three-phonon scattering and randomly sampled four-phonon processes, after a fit of force constants to given forces (24 atoms, 245 three-phonon q-points): 7.9 min on 16 vCPUs (Intel Xeon).", "Together these used 12 vCPU-hours."]}}